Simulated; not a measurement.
{"formula": "Cd2ZnO3", "space_group": "Imm2", "property": "lattice thermal conductivity", "of": {"temperature_K": 600}, "method": {"name": "the phonons' Boltzmann equation with three-phonon, four-phonon and isotope scattering, and wave-like tunnelling between branches, on forces from r²SCAN", "program": "The DFT code, phono3py 4.13 and FourPhonon 1.3, with our own scripts for the force constants", "known_error": "In our tests near 300 K, some in PBEsol, crystals that were too anharmonic for this method or had imaginary modes came out at 0.3 to 4 times the measured value."}, "notes": ["Cd and Zn are ordered here on sites with like surroundings, over which a real sample may mix them at random. The conductivity is the ordered model's. Scattering by disorder is left out, so the disordered alloy's may be several times lower, above all where it mixes unlike masses.", "Wavevectors q are in the reciprocal axes of the conventional cell. After ≡ comes the shortest equivalent one.", "The remaining notes are on the crystal's structure and ground state.", "The gap of an oxide of Zn, Cd, In or tetravalent Sn in r²SCAN is often half the real one."], "caution": "Some of these results are doubtful; see the notes after them.", "values": {"conductivity_W_per_m_K": null}, "structure": {"cell": {"a": 3.42, "b": 10.414, "c": 4.924}, "sites": [["Cd", "4d", 0, 0.3369, 0], ["Zn", "2a", 0, 0, 0.0044], ["O", "2b", 0, 0.5, 0.7157], ["O", "4d", 0, 0.1548, 0.7773]], "relaxed_in": "r²SCAN", "starting_structure": "a calculated one from the Alexandria database"}, "ground_state": {"method": "r²SCAN", "program": "dft", "energy_above_hull_meV_per_atom": 77, "magnetic_order": "none"}, "notes_on_the_results": {"notes": ["The conductivity isn't settled, since in displacements as large as thermal motion's at 600 K the cubic forces are 34.1% of the harmonic ones, and we trust force constants of the lattice at rest only up to 30%. Its phonons' widths are on average 3.3% of their frequencies. The fitted force constants give no imaginary phonon.", "The solution itself came to 4.46 W/(m K), as a mean over directions. That and the figures below may be far off, and count as no values. In our tests, crystals that were too anharmonic mostly came out at 0.4 to 0.9 times their measured conductivities, but CuI at 4 times. The force constants were fitted to the forces in 244 randomly displaced supercells, without the long-range forces of Born charges, for which the crystal's gap in r²SCAN is too narrow.", "By direction, the solution came to 5.17 W/(m K) along a, 3.94 along b and 4.28 along c.", "The heat capacity is 2.70 MJ/(m³ K). In displacements as large as classical thermal motion's, the cubic forces are 34% of the harmonic ones. The strongest bonds set that figure, which says little of a loosely held atom. Over all the modes, most of which carry little heat, the phonons' widths are on average 3.3% of their frequencies. Four-phonon collisions make 26% of the scattering of those that carry the heat.", "Half of the heat is carried by phonons below 54 cm⁻¹, and nine tenths below 140, in a spectrum that reaches 530 and whose widest gap runs from 218 to 338. Half is carried by free paths of over 14 nm, in modes that hold 2.3% of the heat capacity. Half is carried by phonons that are faster than 2.2 km/s, and half by those that live longer than 6.2 ps. These medians follow whichever modes still carry the heat, so more scattering can raise them.", "By frequency, in steps of 20 cm⁻¹ from zero, the shares of the heat are 9, 24, 24, 17, 8, 6, 3, 3, 2 and 1%, with 4% above 200. By branch, counted from the lowest at each wavevector, the first 6 carry 20, 29, 18, 10, 5 and 4%, and the other 12 together 14%.", "These are the 8 modes with the largest shares of the heat on this mesh of 2,210 wavevectors, each with its number of equivalent wavevectors, its frequency, speed and lifetime, and their joint share: branch 3 at q = (1/17, 1/5, 1/13), ×8, 47 cm⁻¹, 4.5 km/s, 13 ps, 1.6%; branch 2 at q = (0, 1/5, 0), ×2, 15 cm⁻¹, 2.5 km/s, 110 ps, 1.6%; branch 2 at q = (0, 0, 1/13), ×2, 13 cm⁻¹, 2.5 km/s, 140 ps, 1.5%; branch 3 at q = (0, 1/5, 1/13), ×4, 43 cm⁻¹, 5.1 km/s, 16 ps, 1.5%; branch 3 at q = (0, 1/5, 0), ×2, 31 cm⁻¹, 4.7 km/s, 28 ps, 1.4%; branch 3 at q = (1/17, 0, 1/13), ×4, 38 cm⁻¹, 4.7 km/s, 19 ps, 1.4%; branch 2 at q = (1/17, 1/5, 1/13), ×8, 25 cm⁻¹, 2.5 km/s, 34 ps, 1.3%; branch 3 at q = (1/17, 0, 0), ×2, 29 cm⁻¹, 4.7 km/s, 31 ps, 1.3%. The modes nearest Γ also stand for the longer waves that the mesh misses, so their shares, and those of the lowest frequencies, depend on the mesh. The four-phonon rates are sampled at random, so the lifetime and share of a mode that is scattered mostly that way can be far off.", "It would be 41% higher without four-phonon scattering, 1% higher with one isotope of each element, and 5% lower by relaxation times, which treat every collision as resisting the flow. Tunnelling between modes gives 6% of it, or 0.25 W/(m K), which is left out of the shares of the heat above. Our own correction for the longest sound waves, which phono3py's mesh samples poorly, gives 7% of the conductivity. In grains of 100 nm, whose walls scatter every phonon, it is 3.57 W/(m K), or 80% as much. Of the heat in those grains, tunnelling aside, half is carried below 61 cm⁻¹ and nine tenths below 153, and the lowest three branches carry 60%. With the bulk crystal's tunnelling, the conductivity within such a grain is 4.36 W/(m K) along a, 3.05 along b and 3.31 along c. Tunnelling isn't calculated again for the mean values without four-phonon scattering, with one isotope of each element and in grains, but is held at 0.25 W/(m K).", "By the fitted force constants, the lowest optical mode at Γ is 61 cm⁻¹, moving the atoms mostly along a, with 92% of its kinetic energy on Cd; and the lowest mode of the waves that double the cell, at the zone-boundary point q = (0, 0, 1) ≡ (0, 1, 0), is 37 cm⁻¹, moving the atoms mostly along a, with 58% of its kinetic energy on Cd, 29% on Zn and 14% on O. Under 40 cm⁻¹ the fit can be off by tens of cm⁻¹, and can hide a weak instability.", "A separate calculation of its harmonic spectrum, by frozen waves, found no imaginary mode at its own wavevectors."]}, "run_times": {"this_property": ["Drawing of randomly displaced supercells: 1 s on 4 vCPUs (AMD EPYC).", "r²SCAN single point, 176 runs: from 10 s (24 atoms, 48 k-points) to 96 s (30 atoms, 48 k-points) on 16 vCPUs, summing to 53 min.", "r²SCAN single point, 72 runs (18 atoms): from 15 s (48 k-points) to 31 s (4×4×4 k-mesh) on 4 vCPUs (AMD EPYC), summing to 28 min.", "phono3py and FourPhonon, phonon Boltzmann transport with three-phonon scattering and randomly sampled four-phonon processes, after a fit of force constants to given forces (6 atoms, 2,210 three-phonon q-points): 6.0 min on 16 vCPUs (AMD EPYC).", "Together these used 18 vCPU-hours."]}}